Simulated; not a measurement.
{"formula": "TlAgHg2Cl8", "space_group": "P-1", "property": "orbital make-up of the electronic states", "method": {"name": "r²SCAN+rVV10, with Löwdin's projections of the states", "program": "our DFT code", "known_error": "In our tests on 61 crystals, our DFT code and VASP agreed within 0.05 eV on a centre and 1 point on a share nine times in ten, but another choice of orbitals often changes a share by 10 to 60% of itself, and typically moves a centre by 0.1 eV, or by 0.3 for an early metal's d and 0.7 for a metal's p."}, "notes": ["Our DFT code projects the states on free atoms' orbitals, made orthogonal by Löwdin's method, and our own script averages over energy, so counts and shares are approximate.", "A shell's centre is the mean energy of the middle 80% of its filled states, over all its element's atoms, and its marks are the means around their 10% and 90% points. Its count includes its share of the bonds, so a formally empty shell has one too.", "Energies are from the valence-band top, and states are counted down to −12 eV, or −17 for Tl 6s, Tl 6p, Hg 5d and Cl 3p. A shell may have gaps between its marks, so its centre is a mean and needn't be a level. Weight in a distant band can pull a mark far out, and the centre too.", "The shares of the highest filled and the lowest empty state are means over any states that are degenerate with them. Those within 0.3 eV can differ, since a flatter band nearby can outweigh that state.", "The rest of the states lies in shells that aren't named, such as most elements' outer s, or in no orbital, as between the atoms. Most metals' empty p shells aren't projected on, so their neighbours' counts and shares take in part of that weight.", "These states are calculated without spin–orbit coupling, which would split Hg 5d and Tl 6p.", "The remaining notes are on the crystal's structure and ground state.", "r²SCAN+rVV10 puts Cu's and Ag's filled d levels too high, so such a compound's gap is typically 1 to 2 eV too narrow, and can close."], "values": {"filled_shells": {"Tl 6s": {"electrons_per_atom": 1.1, "centre_eV": -7.02, "lower_mark_eV": -13.8, "upper_mark_eV": -4.8}, "Tl 6p": {"electrons_per_atom": 1.3, "centre_eV": null, "lower_mark_eV": null, "upper_mark_eV": -2.7}, "Ag 4d": {"electrons_per_atom": 9.9, "centre_eV": -1.79, "lower_mark_eV": -3.4, "upper_mark_eV": -0.4}, "Hg 5d": {"electrons_per_atom": 9.9, "centre_eV": -6.39, "lower_mark_eV": -7.2, "upper_mark_eV": -4.7}, "Cl 3p": {"electrons_per_atom": 5.5, "centre_eV": -2.77, "lower_mark_eV": -5.2, "upper_mark_eV": -1.4}}, "shares_within_0.3_eV_of_the_valence_band_top_percent": {"Ag 4d": 49, "Cl 3p": 48, "Hg 5d": 1, "the rest": 2}, "shares_within_0.3_eV_of_the_conduction_band_bottom_percent": {"Cl 3p": 46, "Tl 6s": 33, "Hg 5d": 2, "Ag 4d": 2, "the rest": 17}, "shares_of_the_highest_filled_state_percent": {"Cl 3p": 52, "Ag 4d": 46, "Hg 5d": 1, "the rest": 1}, "shares_of_the_lowest_empty_state_percent": {"Cl 3p": 43, "Tl 6s": 27, "Hg 5d": 3, "Ag 4d": 3, "the rest": 23}}, "structure": {"cell": {"a": 6.235, "b": 6.593, "c": 7.79, "alpha": 92.82, "beta": 99.6, "gamma": 91.28}, "sites": [["Tl", "1a", 0, 0, 0], ["Ag", "1b", 0, 0, 0.5], ["Hg", "2i", 0.4853, 0.4919, 0.2548], ["Cl", "2i", 0.2313, 0.8588, 0.7823], ["Cl", "2i", 0.252, 0.8734, 0.2611], ["Cl", "2i", 0.2396, 0.3637, 0.0025], ["Cl", "2i", 0.2471, 0.3651, 0.5152]], "relaxed_in": "r²SCAN+rVV10", "starting_structure": "a calculated one from the Alexandria database"}, "ground_state": {"method": "r²SCAN+rVV10", "program": "our DFT code", "energy_above_hull_meV_per_atom": 24, "magnetic_order": "none"}, "notes_on_the_results": {"notes": ["Part of Tl 6p lies far down, among the s bands, which pull its lower mark down to −15.4 eV, and can pull its centre too, which comes out at −8.27 eV, so neither is given as a value."]}, "run_times": {"this_property": ["Our DFT code, r²SCAN+rVV10 single point with density of states (12 atoms, 100 k-points, 648-point k-mesh for the density of states): 54 s on 16 vCPUs (Intel Xeon)."]}}